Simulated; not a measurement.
{"formula": "KNaAgCl3", "space_group": "P2_1/m", "property": "refractive index and optical absorption", "method": {"name": "r²SCAN+rVV10 by independent particles, moved to HSE06's gap, without excitons, local fields, phonons or spin–orbit coupling", "program": "dft", "known_error": "In our tests on 54 crystals with direct gaps over 1.2 eV, it missed the refractive index measured below the gap by 3% on average, while Abbe numbers were about a quarter too high, and absorption near the edge was often only half the measured."}, "notes": ["The onsets share the error of HSE06's gap. In our tests on 80 compounds of Cu or Ag, HSE06 missed the measured gap by 0.35 eV on average, and was usually too narrow.", "The remaining notes are on the crystal's structure and ground state.", "r²SCAN+rVV10 puts Cu's and Ag's filled d levels too high, so such a compound's gap is typically 1 to 2 eV too narrow, and can close."], "values": {"refractive_index_at_long_wavelengths": 1.69, "electronic_permittivity": 2.86, "refractive_index_at_589_nm": 1.72, "refractive_index_at_589_nm_by_polarisation": {"at 37° from c": 1.71, "along b": 1.72, "at 20° from a": 1.73}, "birefringence_at_long_wavelengths": 0.021, "birefringence_at_589_nm": 0.023, "abbe_number": 35, "onset_of_direct_absorption_at_1_per_μm_eV": 4.01, "onset_above_band_gap_eV": 0.09, "onset_of_direct_absorption_at_10_per_μm_eV": 6.39, "direct_absorption_at_589_nm_per_μm": 0, "efficiency_of_an_ideal_solar_cell_0.5_μm_thick_by_direct_absorption_percent": 0.0}, "structure": {"cell": {"a": 8.138, "b": 4.122, "c": 9.393, "beta": 107.42}, "sites": [["K", "2e", 0.2198, 0.25, 0.2322], ["Na", "2e", 0.6667, 0.25, 0.1301], ["Ag", "2e", 0.1102, 0.25, 0.5966], ["Cl", "2e", 0.0915, 0.25, 0.8618], ["Cl", "2e", 0.5352, 0.25, 0.8312], ["Cl", "2e", 0.7513, 0.25, 0.4869]], "relaxed_in": "r²SCAN+rVV10", "starting_structure": "a calculated one from the Alexandria database"}, "ground_state": {"method": "r²SCAN+rVV10", "program": "dft", "energy_above_hull_meV_per_atom": 47, "magnetic_order": "none"}, "notes_on_the_results": {"notes": ["Every transition is moved up by 1.02 eV, which makes the least direct gap 3.91 eV, as in HSE06. That is also its band gap.", "The transition across r²SCAN+rVV10's least direct gap, at Γ, is weak: its Kane energy 2|p|²/m is 0.50 eV, as a mean over polarisations. The first transition at that point whose mean Kane energy is 1 eV or more lies 2.88 eV higher.", "Some polarisation reaches 1 per μm at 3.93 eV, and at 4.35 eV all of them do, a spread of 0.42 eV. The first polarisation lies along b and the last at 19° from c, 90° apart.", "Up to 11 eV, the mean ε₂, smoothed by 0.1 eV, has peaks of 0.47 at 4.5 eV and 3.8 at 9.6 eV."]}, "run_times": {"this_property": ["HSE06 single point with band energies (12 atoms, 48 k-points, bands at 3 k-points): 31 s on 16 vCPUs (Intel Xeon).", "r²SCAN+rVV10 single point with independent-particle optics (12 atoms, 60 k-points, 30-point k-mesh for the optics, 113 bands, k·p interpolation between the k-points): 76 s on 4 vCPUs (Intel Xeon).", "r²SCAN+rVV10 single point with independent-particle optics (12 atoms, 60 k-points, 1 k-point for the optics, 25 empty bands): 37 s on 4 vCPUs (Intel Xeon).", "Together these used 16 vCPU-minutes."]}}